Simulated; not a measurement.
{"formula": "ZrN", "space_group": "Fm-3m", "property": "relaxed structure and ground state", "method": {"name": "BEEF-vdW", "program": "VASP 6.6.1", "in_general": "The crystal is relaxed with density functional theory in VASP, a plane-wave PAW code, using BEEF-vdW, a nonlocal van der Waals functional that was trained on molecules, solids and surfaces, with spin. DFT starts from a learned potential's guess (PET-MAD or PET-OMat) where that lies near the starting structure, and from the starting structure too where the guess goes far. A few collinear magnetic orders are tried wherever a moment survives, and the relaxation keeps the starting symmetry unless such an order lowers it. All this is at 0 K, for perfectly ordered crystals, without zero-point energy, spin–orbit coupling or a Hubbard U. VASP gives the energies, forces and stresses, and our own optimiser moves the atoms and the cell, with the stress corrected for the finite cutoff."}, "values": {"volume_Å3_per_atom": 12.19, "density_g_per_cm3": 7.17, "formation_energy_eV_per_atom": -1.664, "band_gap_eV": 0.0, "magnetic_order": "none"}, "structure": {"cell": {"a": 4.603}, "sites": [["Zr", "4a", 0, 0, 0], ["N", "4b", 0.5, 0.5, 0.5]], "relaxed_in": "BEEF-vdW", "starting_structure": "a measured one from the Crystallography Open Database", "before_relaxation": {"space_group": "Fm-3m", "cell": {"a": 4.578}, "sites": [["Zr", "4a", 0, 0, 0], ["N", "4b", 0.5, 0.5, 0.5]]}}, "measured": ["Measured at an unlisted temperature: a = 4.578 Å (Monatshefte für Chemie 106, 1137, 1975; COD 1538058). The relaxed volume is 1.6% larger."], "notes_on_the_results": {"notes": ["Relaxed ZrN: space group Fm-3m, 2 atoms in the primitive cell, 12.19 Å³ per atom, 7.17 g/cm³", "Neighbours: Zr has 6 N at 2.30 Å and 12 Zr at 3.25 Å [ZrN₆ octahedron]. N has 6 Zr at 2.30 Å.", "Formation energy: −1.664 eV per atom, from hcp Zr (space group P6_3/mmc) and N₂ molecules.", "Magnetism: no moments. No lower state came from starting with parallel spins.", "Band gap (BEEF-vdW): none, so it is a metal. The density of states at the Fermi level, averaged over about 0.1 eV, is 0.35 per eV per atom."]}, "run_times": {"this_calculation": ["VASP, BEEF-vdW single point, 3 runs (2 atoms, light settings): from 12 s (12×12×12 k-mesh) to 23 s (6×6×6 k-mesh, spin-polarised) on 16 vCPUs, summing to 54 s.", "The learned potential PET-OMat, finite-difference Hessian to precondition DFT's relaxation, 2 runs (2 atoms): 8 s each on 4 vCPUs (Intel Xeon).", "VASP, BEEF-vdW relaxation, 2 runs (2 atoms): 62 s (16×16×16 k-mesh, 3 steps) and 72 s (12×12×12 k-mesh, 4 steps) on 16 vCPUs.", "VASP, BEEF-vdW single point with band energies (2 atoms, 12×12×12 k-mesh, bands at 145 k-points): 23 s on 16 vCPUs (Intel Xeon).", "Together these used 57 vCPU-minutes."]}}